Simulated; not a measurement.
{"formula": "Y(OH)3", "space_group": "P6_3/m", "property": "doping limits", "method": {"name": "r²SCAN supercells of the charged native defects, at one k-point, corrected for their size, and set against HSE06's band edges", "program": "VASP 6.6.1, with our DFT code for the band edges and the permittivity, and pydefect 0.10.1 for the correction", "known_error": "Where two crystals' limits differed by 0.75 eV or more, the one with the lower value had reached the higher measured carrier density in 26 of 26 p-type pairs, mostly against three oxides, and 36 of 47 n-type ones, and in wide gaps the limits can be too hopeful by 0.7 eV or more."}, "notes": ["The limits are from vacancies of Y, O and H; the vacancy of a whole OH ion; interstitial Y, O and H; the antisites O on Y, O on H, Y on O, H on O and H on Y. Net charges are in brackets, with any spin. With its electrons paired, each is taken at its usual charges, or, if it has none, at growing charges of both signs, up to one that is too great for it, and beyond 4 only as far as its ions' full charges lead. Unpaired electrons are tried where one of those states has a level for them. A listed state needn't be the defect's stable one anywhere in the gap, and at a high charge may include carriers that the host traps beside it. No molecular ion was calculated as an interstitial. The supercell has 84 atoms, and its images lie 9.5 Å apart. There, at one mean-value k-point, away from Γ, VASP relaxed 45 defect structures with PBEsol, and then, with r²SCAN, each defect's best at each charge that it held. A relaxation stops, often at its first step in the second functional, once it is predicted to gain under 4 meV more in the first or 8 meV in the second, and that gain is counted. One that runs out of steps may have up to 50 meV left. The size correction (after Kumagai and Oba) uses a static permittivity of 7 to 43 by axis.", "A limit is the Fermi level at which the first of these native defects costs nothing, and says nothing of whether a dopant dissolves or is shallow.", "The remaining notes are on the crystal's structure and ground state.", "The gap in r²SCAN is typically 20 to 30% too narrow, by our tests."], "caution": "The crystal's structure or ground state is in some doubt; see the notes after the results.", "structure": {"cell": {"a": 6.28, "c": 3.532}, "sites": [["Y", "2c", "1/3", "2/3", 0.25], ["O", "6h", 0.396, 0.0846, 0.25], ["H", "6h", 0.2767, 0.1381, 0.25]], "relaxed_in": "r²SCAN", "starting_structure": "a measured one from the Crystallography Open Database"}, "values": {"host_band_gap_eV": 5.55, "p_type_limit_above_valence_band_eV": null, "n_type_limit_below_conduction_band_eV": null, "growth_for_these_limits": "the best for each doping"}, "ground_state": {"method": "r²SCAN", "program": "our DFT code", "energy_above_hull_meV_per_atom": 0, "magnetic_order": "none"}, "notes_on_the_results": {"notes": ["Aligned by the mean electrostatic potential, HSE06's valence-band top lies 0.82 eV below r²SCAN's, and its conduction-band bottom 0.39 eV above r²SCAN's, whose gap is 4.35 eV with the supercell's settings. HSE06 can make a gap this wide too narrow, and both limits too hopeful. In our tests the limits were up to 0.7 eV too hopeful in main-group oxides and nitrides, and the gaps fell shortest in salts, while those of titanates and a tantalate were about right. The chemical potentials are bounded by the crystal's competing phases, calculated in our DFT code with r²SCAN at 0 K, and by H₂ and O₂ at 1000 K and 1 bar, with free energies from CODATA and the NIST-JANAF tables. Any lower form of its own formula is ignored.", "p-type limit: not settled, since the atoms didn't settle around the O vacancy (2+) and one form of interstitial H (+), which might pin first. The structures that did settle put it at 1.50 eV or more, counted from the valence-band top into the gap. With the Fermi level at that value, the OH vacancy (+) costs nothing. This is with chemical potentials, counted from the elements at 0 K, of −8.38 eV for Y, −1.10 eV for O and −1.02 eV for H, in equilibrium with O₂ gas at 1000 K and 1 bar and solid H₂O from the Materials Project.", "In that growth, with the Fermi level at the valence-band top, the formation energies, in the order in which the donors would pin it, are −1.50 eV for the OH vacancy (+), −1.22 eV for interstitial H (+), −2.79 eV for interstitial Y (3+), −0.94 eV for Y on O (3+), −1.22 eV for Y on O (4+, spin 1/2), 1.31 eV for interstitial Y (2+, spin 1/2), 0.67 eV for H on O (+) and 8.16 eV for Y on O (+). For O on Y (+), O on H (+), O on H (3+), Y on O (5+) and Y on O (2+) there is only a rough estimate from PBEsol, by which each would pin the Fermi level later. Around the OH vacancy (+), its 5 nearest H (at first 2.29 to 2.77 Å away) move by up to 0.1 Å outwards and 0.1 Å inwards, and its 2 nearest Y (at first 2.53 Å away) move about 0.15 Å outwards, counted from where the ion's middle was.", "n-type limit: not settled, since the atoms didn't settle around the H vacancy (−) and H on Y (2−), which might pin first. The structures that did settle put it at 1.87 eV or more, counted from the conduction-band bottom into the gap. With the Fermi level at that value, interstitial O (2−) costs nothing. This is with chemical potentials, counted from the elements at 0 K, of −7.05 eV for Y, −1.85 eV for O and −0.71 eV for H, in equilibrium with H₂ gas at 1000 K and 1 bar and solid YO(OH) from the Materials Project.", "In that growth, with the Fermi level at the conduction-band bottom, the formation energies, in the order in which the acceptors would pin it, are −3.73 eV for interstitial O (2−), −5.31 eV for the Y vacancy (3−), −1.36 eV for the Y vacancy (2−, spin 1/2), −0.65 eV for interstitial H (−), −0.21 eV for interstitial O (−, spin 1/2) and −0.13 eV for O on H (−). For O on Y (−), O on Y (3−), O on Y (5−), O on H (3−) and Y on O (−) there is only a rough estimate from PBEsol, by which each would pin the Fermi level later. Interstitial O (2−) has 6 H at 1.51 Å.", "O on Y (3+) and O on Y (2+) are left out, since each doesn't hold that charge here, and takes electrons from the valence band or from distant atoms. Y on O (3−) and Y on O (2−) are left out, since each doesn't hold that charge here, and gives electrons to the conduction band or to distant atoms. Whether a defect holds a charge was tested only in PBEsol or r²SCAN, so a state that is left out might be held with the Fermi level between r²SCAN's band edge and HSE06's.", "The remaining notes are on the crystal's structure and ground state.", "Learned potentials relaxed some other structures of this formula and put them higher, and DFT didn't calculate them, so one may still be lower."]}, "run_times": {"this_property": ["Our DFT code, r²SCAN single point (14 atoms, 112 k-points): 4 s on 4 vCPUs (Intel Xeon).", "Our DFT code, HSE06 single point (14 atoms, 54 k-points): 5 s on 16 vCPUs (Intel Xeon).", "Our DFT code, r²SCAN single point with band energies (14 atoms, 200 k-points, bands at 4 k-points): 6 s on 4 vCPUs (Intel Xeon).", "Our DFT code, r²SCAN DFPT Γ-point phonons, permittivity and Born charges with their ground state (14 atoms, 112 k-points, further k-points of its own for the field's response): 14 s on 16 vCPUs (AMD EPYC).", "pydefect, finite-size charge corrections, 63 runs: 2 to 4 s each on 4 vCPUs, summing to 3.2 min.", "Our DFT code, r²SCAN DFPT permittivity and Born charges with their ground state (14 atoms, 112 k-points, further k-points of its own for the field's response): 7 s on 16 vCPUs (AMD EPYC).", "Our DFT code, RPA@r²SCAN dielectric matrix at one q-point with its ground state (14 atoms, 12 k-points, 1,083 empty bands, 150 eV screening cutoff): 26 s on 16 vCPUs (Intel Xeon).", "Our DFT code, DD-RSH-CAM single point (14 atoms, 54 k-points): 15 s on 16 vCPUs (Intel Xeon).", "Its runs, timed or not, include those on the perfect crystal, and any on an element, but not those behind its hull of competing phases."]}}